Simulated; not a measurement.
{"formula": "RuIrTe4", "space_group": "P2/m", "property": "relaxed structure and formation energy", "method": {"name": "r²SCAN", "program": "our DFT code", "known_error": "On compounds other than oxides and halides in our tests, it missed measured formation enthalpies by 0.06 eV per atom and volumes by 1.6% on average. Its competing phases and elements may have used any of our builds. Put on one zero, their energies agreed within 0.13 meV per atom in nine of ten, but about one magnetic run in fifty ended in another state."}, "notes": ["A learned potential took the relaxation's first steps, and DFT finished it. No distortion of lower symmetry was looked for, except any that an order of spins or orbitals brings, so the crystal may be unstable against one.", "The values with spin–orbit coupling rest on a further run, with no atom moved. All the others leave it out. In our tests on six compounds, our DFT code and VASP differed by 0.01 eV per atom on average in the coupling's effect on the formation energy.", "The hull is built from a list of measured and predicted phases of these elements, in the same method. Most of those were relaxed by a learned potential and then loosely by DFT, which in a few left the potential's cell as it was.", "In our tests the cohesive energies of 22 transition metals missed by 0.4 eV per atom on average, and a compound carries its elements' errors in proportion.", "The states at the Fermi level are averaged over about 0.1 eV.", "A label such as Te1 counts that element's sites, in the structure's order.", "The formation energy is relative to hcp Ru, fcc Ir and trigonal Te.", "Our list of phases has no other structure of this formula, so none was compared."], "structure": {"cell": {"a": 5.428, "b": 4.076, "c": 6.445, "beta": 90.16}, "sites": [["Ru", "1a", 0, 0, 0], ["Ir", "1h", 0.5, 0.5, 0.5], ["Te", "2m", 0.2223, 0, 0.3651], ["Te", "2n", 0.274, 0.5, 0.8682]], "relaxed_in": "r²SCAN", "before_relaxation": {"source": "a guess, made by putting other elements into another crystal's structure, and relaxing or resizing it with learned potentials", "space_group": "P2/m", "cell": {"a": 5.39, "b": 4.09, "c": 6.432, "beta": 90.31}, "sites": [["Ru", "1a", 0, 0, 0], ["Ir", "1h", 0.5, 0.5, 0.5], ["Te", "2m", 0.2213, 0, 0.3654], ["Te", "2n", 0.2752, 0.5, 0.8698]]}}, "values": {"formation_energy_eV_per_atom": -0.314, "energy_above_hull_meV_per_atom": 58, "cohesive_energy_eV_per_atom": 4.06, "band_gap_eV": 0.0, "states_at_fermi_level_per_eV_per_atom": 0.63, "unenhanced_sommerfeld_coefficient_mJ_per_K2_per_mol_of_atoms": 1.49, "density_g_per_cm3": 9.36, "volume_Å3_per_atom": 23.76, "magnetic_order": "none", "formation_energy_with_spin_orbit_eV_per_atom": -0.297, "band_gap_with_spin_orbit_eV": 0.0, "states_at_fermi_level_with_spin_orbit_per_eV_per_atom": 0.67, "dimensions_of_bonding": 3, "is_polar": false, "nearest_neighbours_Å": {"Ru–Te": 2.64, "Ir–Te": 2.67}, "neighbours": {"Ru": "6 Te (2 at 2.64 and 4 at 2.66 Å) [RuTe₆ octahedron, angles 80 to 100°]", "Ir": "6 Te (2 at 2.67 and 4 at 2.68 Å) [IrTe₆ octahedron, angles 81 to 99°]", "Te1": "1 Ru at 2.64 Å, 2 Ir at 2.68 Å and 1 Te at 2.98 Å", "Te2": "2 Ru at 2.66 Å, 1 Ir at 2.67 Å and 1 Te at 2.98 Å"}, "lowest_mixture_of_other_formulas": [{"formula": "RuTe2", "space_group": "Pnnm", "share_of_atoms": 0.5, "formation_energy_eV_per_atom": -0.398, "structure_is_from": "the Materials Project"}, {"formula": "IrTe2", "space_group": "Pnma", "share_of_atoms": 0.5, "formation_energy_eV_per_atom": -0.346, "structure_is_from": "the Materials Project"}], "energy_above_that_mixture_meV_per_atom": 58}, "notes_on_the_results": {"notes": ["Through its 6 Te, Ru shares edges with 2 Ru, and corners with 8 Ir. Through its 6 Te, Ir shares edges with 2 Ir, and corners with 8 Ru.", "The IrTe₂ in the mixture lies 37 meV per atom below a measured form, which is in space group P-3m1 (COD 9009106).", "The relaxed crystal is itself among the listed phases, one built by analogy with a form of RuOsTe₄.", "No lower state came from starting with parallel or opposed spins."]}, "run_times": {"relaxation_and_ground_state": ["The learned potential PET-MAD, first guess at the structure, which DFT may not use (6 atoms): 14 s on 4 vCPUs (AMD EPYC).", "Our DFT code, r²SCAN single point, 8 runs (6 atoms): from 9 s (240 k-points, light settings) to 26 s (576 k-points) on 4 vCPUs (AMD EPYC), summing to 2.0 min.", "Our DFT code, r²SCAN single point, 4 runs (12 atoms, spin-polarised, light settings): from 8 s (147 k-points) to 12 s (120 k-points) on 16 vCPUs (AMD EPYC), summing to 39 s.", "Our DFT code, r²SCAN relaxation (6 atoms, 280 k-points, 7 steps): 12 s on 16 vCPUs (AMD EPYC).", "Our DFT code, r²SCAN single point with band energies (6 atoms, 300 k-points, bands at 396 k-points): 8 s on 16 vCPUs (AMD EPYC).", "Our DFT code, r²SCAN single point with density of states (6 atoms, 168 k-points, 1,344-point k-mesh for the density of states): 8 s on 16 vCPUs (AMD EPYC).", "Our DFT code, r²SCAN+SOC single point with density of states (6 atoms, 168 k-points, 1,344-point k-mesh for the density of states): 26 s on 16 vCPUs (AMD EPYC).", "Together these used 34 vCPU-minutes."]}}